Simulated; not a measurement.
{"formula": "BaMg4Ag2Au", "space_group": "R-3m", "property": "optical response and colour of a metal", "method": {"name": "r²SCAN", "program": "dft", "known_error": "In our tests on 21 metals, its reflectance near 633 nm missed the measured one by 4 percentage points in the median, but by 19 to 28 in copper, TiN and AuAl₂, and in an earlier test by 38 in VN."}, "notes": ["The spectrum is that of independent particles, without local fields or spin–orbit coupling. The free electrons' damping isn't calculated, but taken as 0.1 eV. The transitions between bands are smeared by 0.1 eV, and their lifetimes, which would smooth peaks and dips, are left out.", "A reflectance is a flat surface's at normal incidence, and the colour is that of its mirror reflection in daylight. They and ε are means over polarisations. The film is free-standing and has that mean ε, and the sunlight is AM1.5G. The sphere is far smaller than the wavelength, and a value for a range is a mean over photon energy.", "r²SCAN puts the filled d bands of Ag too high, so any transitions from them begin too low, in a true metal by some tenths of an eV. These are the figures of the magnetic order that is given, and can change much with that order. The plasma energy and colour can be far off if the moments are false.", "The lowest plasmon is taken as the first energy at which ε₁ rises through zero with an ε₂ under 2, or under 5 if that zero is sharp. The strongest peak of energy loss can lie far higher. Over 8 eV ε₁ often grazes zero, so the plasmon can be many eV wide, and another zero could have counted. Its energy hasn't been tested against measurement."], "caution": "The crystal's structure or ground state is in some doubt; see the notes after the results.", "structure": {"cell": {"a": 4.681, "c": 31.014}, "sites": [["Ba", "3a", 0, 0, 0], ["Mg", "6c", 0, 0, 0.1389], ["Mg", "6c", 0, 0, 0.4147], ["Ag", "6c", 0, 0, 0.2395], ["Au", "3b", 0, 0, 0.5]], "relaxed_in": "r²SCAN", "starting_structure": "a calculated one from the Alexandria database"}, "values": {"unscreened_plasma_energy_of_free_electrons_eV": 4.52, "least_unscreened_plasma_energy_over_polarisations_eV": 2.62, "polarisation_of_plasmon_and_onset": "across c", "lowest_plasmon_eV": 8.22, "interband_onset_eV": null, "reflectance_percent": {"450 nm": 71, "550 nm": 70, "633 nm": 72, "650 nm": 71}, "permittivity_at_633_nm": {"ε1": -15, "ε2": 18}, "interband_ε2": {"0.5 eV": 71, "0.75 eV": 58, "1 eV": 29, "1.25 eV": 25, "1.5 eV": 24, "2 eV": 16, "3 eV": 5.1, "5 eV": 2.8}, "plasmonic_quality_−ε1/ε2_at_633_nm": 0.86, "colour_CIELAB": {"L*": 87, "a*": 1, "b*": 0, "C*": 1}, "sunlight_absorbed_by_an_opaque_piece_percent": 27, "daylight_through_a_10_nm_film_percent": 28, "width_of_hyperbolic_range_eV": 0.0, "absorption_of_a_small_sphere_in_water_um2_per_um3": {"400 to 700 nm": 20, "700 to 1350 nm": 4.0}, "mean_interband_ε2_from_800_to_2500_nm": 39}, "ground_state": {"method": "r²SCAN", "program": "dft", "energy_above_hull_meV_per_atom": 99, "magnetic_order": "ferromagnetic", "kind_of_order_is_decided_in_this_method": false}, "notes_on_the_results": {"notes": ["The free electrons' plasma energy is 4.52 eV (5.2 across c and 2.6 along c). The plasmon is given for light polarised across c, where the crystal conducts best. With the transitions between bands, the lowest plasmon lies at 8.22 eV, where that polarisation's ε₁ rises through zero and ε₂, with the free electrons' part, is 1.0.", "For light polarised across c, the ε₂ of the transitions between bands is already over 1 at 0.3 eV, the lowest energy that is looked at, so no onset is given. A clear window, in which it stays under 1 just above the plasmon, is looked for only where the plasmon lies under 5 eV.", "At 633 nm, depending on the polarisation, it reflects 71% across c and 74% along c, a contrast of 3 points.", "The absorption of a small sphere of it in water has no strong, clear peak between 0.5 and 5 eV, but rises to 139 μm² per μm³ by 5 eV. The sphere's plasmon needs ε₁ near −3.5 and a small ε₂.", "From 0.44 eV to 1.49 eV, ε₁ is negative for one polarisation and positive for another. But to count as hyperbolic it has to be larger in size than ε₂ in both, and no such range is 0.05 eV wide. Within that stretch it comes nearest at 0.64 eV, where ε is −74 + 85i across c and 22 + 47i along c.", "The remaining notes are on the crystal's structure and ground state.", "The magnetic order is undecided, since no order with opposed spins was tried. DFT often gives a metal weak moments that the real one lacks, so this one's may not be real."]}, "run_times": {"this_property": ["r²SCAN single point with independent-particle optics (8 atoms, 578 k-points, 289-point k-mesh for the optics, 115 bands, k·p interpolation between the k-points, spin-polarised): 43 s on 16 vCPUs (AMD EPYC)."]}}